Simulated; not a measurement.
{"formula": "Rb2KTlCl4", "space_group": "P2/m", "property": "Bader charges", "method": {"name": "r²SCAN+rVV10, with Bader's analysis of the density", "program": "our DFT code", "known_error": "In our tests on over 100 crystals, our DFT code's and VASP's mean charges of an element differed by 0.01 e in the median, and by about 0.3 e at most, in perchlorates, where our DFT code's match a calculation with all the electrons."}, "notes": ["A Bader charge is not an oxidation state: in a salt it's usually smaller, and in an alloy it also counts how the atoms share the space.", "Our own script averages the atoms' charges, and gives any maximum of the density on a bond between two like atoms of a non-metal or metalloid to those atoms.", "The values leave out spin–orbit coupling.", "The remaining notes are on the crystal's structure and ground state.", "Without spin–orbit coupling, the gap in r²SCAN+rVV10 of a halide of Tl or Pb is typically about 10% too narrow.", "With spin–orbit coupling a gap in r²SCAN+rVV10 is usually too narrow, so it needn't be nearer the real one than the gap without."], "values": {"mean_charges_e": {"Rb": 0.85, "K": 0.86, "Tl": 0.72, "Cl": -0.82}, "mean_basin_volumes_Å3": {"Rb": 28.4, "K": 21.8, "Tl": 33.0, "Cl": 37.9}}, "structure": {"cell": {"a": 7.845, "b": 4.54, "c": 7.891, "beta": 109.41}, "sites": [["Rb", "1a", 0, 0, 0], ["Rb", "1f", 0, 0.5, 0.5], ["K", "1e", 0.5, 0.5, 0], ["Tl", "1g", 0.5, 0, 0.5], ["Cl", "2m", 0.2608, 0, 0.7577], ["Cl", "2n", 0.2576, 0.5, 0.2478]], "relaxed_in": "r²SCAN+rVV10", "starting_structure": "a calculated one from the Alexandria database"}, "ground_state": {"method": "r²SCAN+rVV10", "program": "our DFT code", "energy_above_hull_meV_per_atom": 14, "magnetic_order": "none"}, "run_times": {"this_property": ["Our DFT code, r²SCAN+rVV10 single point with Bader charges (8 atoms, 128 k-points): 27 s on 4 vCPUs (Intel Xeon)."]}}